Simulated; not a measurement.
{"material": "amorphous Hf₀.₆Si₀.₄O₂ on InP", "family": "amorphous insulators on silicon, germanium and other cubic channels", "design": {"channel": "InP", "host": "Hf", "guest": "Si", "share": 0.4, "nitrogen": 0}, "what": "one periodic stack of amorphous Hf₀.₆Si₀.₄O₂ and InP(001), with two interfaces", "formula": "Hf30In48O112P40Si20", "method": "A stack is periodic, with two abrupt interfaces on InP(001), and has no native oxide, interlayer, hydrogen or fixed charge. Both of the channel's faces end in In. The insulator has just enough extra anions to take the electrons of the faces' cut bonds. The insulator was melted and quenched between the faces by the learned potential PET-MAD, with every mass set to 25 u, under restraints that keep the channel whole, its back bonds free of anions, the anions apart and the film unpolarised. Then r²SCAN relaxed it for up to about eight steps at one k-point, with the channel's inner planes held, and lined up the two sides by the potentials at their atoms. The insulator's edges are medians over 6 cells of the glass alone, which PET-MAD quenched and r²SCAN relaxed. They are from PBE0 with 1/ε∞ of exact exchange, in one snapshot of PET-MAD's zero-point and 300 K vibrations. The channel's edges are HSE06's at r²SCAN's lattice, with the valence edge raised as spin–orbit coupling raises r²SCAN's. The code is our DFT code, but for the channel's lattice and spin–orbit shift and the glass's ε∞, which are VASP's.", "check_against_measurements": {"summary": "This method failed its check, against internal photoemission from one group on 12 channels and photoemission from seven groups on silicon. Between channels, a change in the insulator's conduction edge over the channel's valence edge was 0.68 eV off (root mean square), where 0.5 was allowed and predicting no change gives 0.70. A change of insulator was 0.69 eV off for electrons, against 0.64, and 0.87 for holes, against 0.92. Without silica, both were about twice as far off as predicting no change. Against internal photoemission, the conduction edges of insulators other than silica lay 0.5 eV too low on silicon, on average, and 0.5 eV too high on germanium. Barriers for holes were 0.7 eV too high on average, and Al₂O₃'s and HfO₂'s on silicon 0.9 to 2.3 eV too high. Nine of the alloy channels weren't compared, SiGe among them. The channel's gap, which the barrier for electrons subtracts, is unchecked, as are the density, the permittivity and the bonds.", "properties": {}}, "caveats": ["The potential feels no long-range field, and it sets where the ions near the interface end up, and so the interface's dipole. Melting eight pairs again in r²SCAN moved their mean barriers by up to 0.7 eV, and the standard errors leave that out.", "A stack has a gap if r²SCAN gives it over 0.3 eV at its one k-point. The others are averaged in, and the mean is unsound if they are the majority.", "By our own rule, a cell is partly crystallised if its cations' strongest Bragg peak is over half a perfect crystal's. Glassy ones have 0.15 to 0.4 of it, and some lie between.", "The hybrid's gaps of these glasses can miss those of real films by about 2 eV either way. Silica's is 9.9 eV against a measured 8.9 (Afanas'ev and Stesmans, 2000)."], "this_stack": {"electron_barrier_ev": 3.147, "hole_barrier_ev": 2.899, "r2scan_gap_at_one_k_point_ev": 1.8}, "mean_of_all_stacks": {"electron_barrier_ev": 3.292, "hole_barrier_ev": 2.752, "percent_with_a_gap": 100.0}, "partly_crystallised": false, "strongest_bragg_peak_of_the_cations": 0.201, "mean_atom_of_the_channel_faces": {"bonds_to_insulator_anions": 2.188, "bonds_to_insulator_cations": 0.062, "bonds_along_the_face": 0.0, "share_with_under_four_bonds": 0.062}, "largest_force_left_ev_angstrom": 0.072, "quench_ps": 13.8, "structure_from_learned_potential": {"lattice_angstrom": [[11.81, 0.0, 0.0], [0.0, 11.81, 0.0], [0.0, 0.0, 35.137]], "sites_fractional": [["In", 0.9687, 0.9821, 0.4158], ["In", 0.254, 0.2467, 0.4234], ["In", 0.0228, 0.5266, 0.4284], ["In", 0.2705, 0.7617, 0.4226], ["In", 0.5104, 0.9992, 0.4154], ["In", 0.727, 0.2439, 0.4257], ["In", 0.5044, 0.5001, 0.4168], ["In", 0.7379, 0.7382, 0.4245], ["P", 0.1215, 0.3729, 0.3826], ["P", 0.3748, 0.1238, 0.3782], ["P", 0.1215, 0.8676, 0.3817], ["P", 0.3812, 0.6322, 0.3772], ["P", 0.6221, 0.3658, 0.377], ["P", 0.8629, 0.1318, 0.3793], ["P", 0.6311, 0.8656, 0.3777], ["P", 0.8803, 0.6286, 0.3804], ["In", 0.9989, 0.252, 0.3382], ["In", 0.2461, 0.9974, 0.3376], ["In", 0.9985, 0.7471, 0.3361], ["In", 0.2481, 0.4967, 0.3389], ["In", 0.4964, 0.2467, 0.3351], ["In", 0.7502, 0.0007, 0.3361], ["In", 0.5026, 0.7511, 0.3346], ["In", 0.7537, 0.5008, 0.3385], ["P", 0.125, 0.125, 0.2941], ["P", 0.375, 0.375, 0.2941], ["P", 0.125, 0.625, 0.2941], ["P", 0.375, 0.875, 0.2941], ["P", 0.625, 0.125, 0.2941], ["P", 0.875, 0.375, 0.2941], ["P", 0.625, 0.625, 0.2941], ["P", 0.875, 0.875, 0.2941], ["In", 0.0, 0.0, 0.2521], ["In", 0.25, 0.25, 0.2521], ["In", 0.0, 0.5, 0.2521], ["In", 0.25, 0.75, 0.2521], ["In", 0.5, 0.0, 0.2521], ["In", 0.75, 0.25, 0.2521], ["In", 0.5, 0.5, 0.2521], ["In", 0.75, 0.75, 0.2521], ["P", 0.125, 0.375, 0.2101], ["P", 0.375, 0.125, 0.2101], ["P", 0.125, 0.875, 0.2101], ["P", 0.375, 0.625, 0.2101], ["P", 0.625, 0.375, 0.2101], ["P", 0.875, 0.125, 0.2101], ["P", 0.625, 0.875, 0.2101], ["P", 0.875, 0.625, 0.2101], ["In", 0.0, 0.25, 0.1681], ["In", 0.25, 0.0, 0.1681], ["In", 0.0, 0.75, 0.1681], ["In", 0.25, 0.5, 0.1681], ["In", 0.5, 0.25, 0.1681], ["In", 0.75, 0.0, 0.1681], ["In", 0.5, 0.75, 0.1681], ["In", 0.75, 0.5, 0.1681], ["P", 0.125, 0.125, 0.126], ["P", 0.375, 0.375, 0.126], ["P", 0.125, 0.625, 0.126], ["P", 0.375, 0.875, 0.126], ["P", 0.625, 0.125, 0.126], ["P", 0.875, 0.375, 0.126], ["P", 0.625, 0.625, 0.126], ["P", 0.875, 0.875, 0.126], ["In", 0.9949, 0.0055, 0.0832], ["In", 0.2501, 0.2518, 0.0835], ["In", 0.0004, 0.5001, 0.0834], ["In", 0.253, 0.7432, 0.0856], ["In", 0.5066, 0.999, 0.0843], ["In", 0.7569, 0.2452, 0.0827], ["In", 0.508, 0.4867, 0.0851], ["In", 0.7616, 0.7418, 0.0853], ["P", 0.1236, 0.3761, 0.0411], ["P", 0.3896, 0.1375, 0.0419], ["P", 0.1225, 0.8684, 0.0466], ["P", 0.3789, 0.6119, 0.0452], ["P", 0.6344, 0.3732, 0.0407], ["P", 0.8831, 0.1319, 0.0367], ["P", 0.6496, 0.8808, 0.047], ["P", 0.8788, 0.622, 0.0397], ["In", 0.9917, 0.2777, 0.9918], ["In", 0.2797, 0.975, 0.0171], ["In", 0.9981, 0.7588, 0.0004], ["In", 0.2555, 0.4981, 0.0021], ["In", 0.5509, 0.2222, 0.998], ["In", 0.7704, 0.9904, 0.9964], ["In", 0.5293, 0.7375, 0.0168], ["In", 0.7537, 0.4979, 0.9946], ["O", 0.4621, 0.744, 0.5173], ["O", 0.0848, 0.8231, 0.669], ["O", 0.1162, 0.2733, 0.5882], ["O", 0.5396, 0.6684, 0.866], ["O", 0.5409, 0.6496, 0.6515], ["O", 0.0756, 0.0863, 0.4481], ["O", 0.9849, 0.7026, 0.9412], ["Hf", 0.4311, 0.0381, 0.5883], ["O", 0.378, 0.1352, 0.8289], ["O", 0.1094, 0.187, 0.96], ["O", 0.8424, 0.9037, 0.6202], ["Hf", 0.6558, 0.9097, 0.6116], ["O", 0.2143, 0.786, 0.7455], ["O", 0.3224, 0.771, 0.6518], ["O", 0.3925, 0.8851, 0.4431], ["O", 0.2596, 0.9763, 0.9583], ["O", 0.3168, 0.3219, 0.6154], ["O", 0.6056, 0.5331, 0.7297], ["Hf", 0.2231, 0.8484, 0.6955], ["O", 0.2538, 0.8508, 0.502], ["O", 0.2991, 0.8399, 0.8889], ["Hf", 0.8266, 0.2843, 0.5143], ["O", 0.3849, 0.5434, 0.4836], ["O", 0.5438, 0.3308, 0.8777], ["O", 0.8938, 0.0731, 0.5712], ["O", 0.0072, 0.9193, 0.5107], ["O", 0.6236, 0.6323, 0.9815], ["Hf", 0.3503, 0.8236, 0.9458], ["O", 0.2971, 0.27, 0.9037], ["O", 0.1803, 0.415, 0.4835], ["Si", 0.1809, 0.9058, 0.8751], ["O", 0.8155, 0.3604, 0.7839], ["O", 0.7365, 0.7079, 0.4858], ["O", 0.5241, 0.8541, 0.9336], ["O", 0.4964, 0.3427, 0.6487], ["O", 0.2765, 0.1018, 0.604], ["O", 0.5511, 0.9268, 0.5621], ["O", 0.3925, 0.8431, 0.0007], ["O", 0.3855, 0.0508, 0.5297], ["Hf", 0.3567, 0.2889, 0.6754], ["Hf", 0.8306, 0.2486, 0.7431], ["Si", 0.5848, 0.6603, 0.7451], ["Si", 0.1428, 0.6114, 0.5615], ["O", 0.3926, 0.9171, 0.7049], ["O", 0.8595, 0.1328, 0.4814], ["O", 0.6951, 0.0744, 0.6052], ["O", 0.8748, 0.3913, 0.9745], ["Hf", 0.4404, 0.1938, 0.8762], ["O", 0.9709, 0.2342, 0.7117], ["Hf", 0.6929, 0.3698, 0.8213], ["Si", 0.6313, 0.6541, 0.8303], ["Hf", 0.279, 0.8134, 0.7963], ["O", 0.1819, 0.04, 0.8849], ["O", 0.8918, 0.422, 0.4472], ["Hf", 0.0194, 0.0915, 0.4981], ["Hf", 0.4156, 0.8964, 0.4996], ["O", 0.2166, 0.0258, 0.7042], ["O", 0.6062, 0.0621, 0.9816], ["O", 0.5653, 0.3542, 0.7881], ["O", 0.7485, 0.9657, 0.9304], ["O", 0.9867, 0.0666, 0.642], ["O", 0.6135, 0.27, 0.9456], ["O", 0.0087, 0.2643, 0.5165], ["O", 0.486, 0.2007, 0.5889], ["O", 0.4025, 0.9237, 0.8008], ["O", 0.9305, 0.6349, 0.4705], ["O", 0.1662, 0.881, 0.8305], ["Hf", 0.2294, 0.1204, 0.9304], ["O", 0.6416, 0.0915, 0.4441], ["O", 0.4091, 0.6713, 0.5884], ["O", 0.4082, 0.1359, 0.6835], ["O", 0.7742, 0.8859, 0.5273], ["O", 0.0893, 0.7177, 0.5374], ["Si", 0.7541, 0.8115, 0.7019], ["Hf", 0.5625, 0.3767, 0.7335], ["O", 0.298, 0.1515, 0.4701], ["Si", 0.8808, 0.9774, 0.7525], ["O", 0.8538, 0.7463, 0.6805], ["O", 0.9993, 0.0013, 0.7299], ["O", 0.7923, 0.2675, 0.5699], ["O", 0.6562, 0.5666, 0.4385], ["O", 0.5679, 0.0786, 0.7978], ["O", 0.5775, 0.0797, 0.873], ["O", 0.2249, 0.4416, 0.9496], ["O", 0.6348, 0.4926, 0.9226], ["O", 0.7238, 0.7563, 0.8265], ["O", 0.7168, 0.2075, 0.8366], ["O", 0.7335, 0.977, 0.8346], ["Si", 0.1113, 0.7243, 0.9233], ["O", 0.0372, 0.9027, 0.5928], ["Si", 0.2143, 0.2207, 0.6134], ["Hf", 0.8764, 0.5472, 0.5763], ["Hf", 0.3339, 0.6425, 0.8756], ["O", 0.1887, 0.6754, 0.6004], ["O", 0.2924, 0.8678, 0.5823], ["Hf", 0.5841, 0.0078, 0.9279], ["O", 0.4841, 0.445, 0.5812], ["O", 0.495, 0.9375, 0.6321], ["O", 0.4112, 0.6672, 0.9294], ["O", 0.3978, 0.3623, 0.7217], ["O", 0.8883, 0.8535, 0.8641], ["O", 0.5884, 0.904, 0.4862], ["Hf", 0.0575, 0.1102, 0.6902], ["Si", 0.7638, 0.1336, 0.5716], ["O", 0.6878, 0.2776, 0.7173], ["O", 0.0842, 0.8492, 0.9032], ["O", 0.8812, 0.8879, 0.7882], ["O", 0.1693, 0.0651, 0.5286], ["Si", 0.8088, 0.8646, 0.8272], ["O", 0.3193, 0.6761, 0.8216], ["Si", 0.3175, 0.4025, 0.9188], ["O", 0.171, 0.644, 0.8926], ["O", 0.1977, 0.5979, 0.4436], ["Hf", 0.4908, 0.7923, 0.6736], ["O", 0.3795, 0.0932, 0.7547], ["O", 0.7934, 0.929, 0.7208], ["Si", 0.9413, 0.9944, 0.6056], ["O", 0.5617, 0.6568, 0.7904], ["O", 0.8456, 0.894, 0.4533], ["Si", 0.4574, 0.3276, 0.6039], ["O", 0.5953, 0.5983, 0.5424], ["O", 0.2777, 0.2611, 0.5354], ["Si", 0.3555, 0.0463, 0.7125], ["Hf", 0.6365, 0.7733, 0.5305], ["Hf", 0.8997, 0.7748, 0.504], ["O", 0.1961, 0.7397, 0.9599], ["O", 0.0525, 0.5039, 0.5617], ["Si", 0.6571, 0.0868, 0.8333], ["Hf", 0.1376, 0.3596, 0.5376], ["Hf", 0.5962, 0.5887, 0.603], ["O", 0.2517, 0.5381, 0.5463], ["O", 0.3336, 0.4773, 0.8811], ["O", 0.6966, 0.735, 0.7347], ["O", 0.7417, 0.5173, 0.6074], ["O", 0.7068, 0.1195, 0.5296], ["O", 0.7409, 0.7267, 0.9165], ["Si", 0.274, 0.4918, 0.4617], ["O", 0.9631, 0.6259, 0.6172], ["O", 0.6568, 0.8496, 0.6702], ["Hf", 0.424, 0.5837, 0.5371], ["O", 0.831, 0.0988, 0.7665], ["O", 0.3436, 0.4084, 0.4318], ["O", 0.1879, 0.2221, 0.6607], ["Hf", 0.9567, 0.7744, 0.6379], ["O", 0.4202, 0.0975, 0.9226], ["Hf", 0.1495, 0.8833, 0.5438], ["Hf", 0.8616, 0.834, 0.9192], ["Hf", 0.7292, 0.0045, 0.4865], ["O", 0.7121, 0.3405, 0.4769], ["Si", 0.2841, 0.1391, 0.515], ["Si", 0.4321, 0.0558, 0.7958], ["Si", 0.565, 0.3761, 0.9218], ["Hf", 0.5919, 0.6595, 0.9238], ["O", 0.8948, 0.88, 0.9765], ["O", 0.479, 0.7221, 0.7247], ["O", 0.659, 0.7507, 0.5898], ["O", 0.4391, 0.398, 0.9417], ["O", 0.8383, 0.4545, 0.5265], ["O", 0.8517, 0.6867, 0.5492], ["Hf", 0.7863, 0.5192, 0.4748], ["O", 0.6922, 0.5325, 0.8363], ["Si", 0.3065, 0.7476, 0.6053]]}, "structure_after_r2scan": {"lattice_angstrom": [[11.81, 0.0, 0.0], [0.0, 11.81, 0.0], [0.0, 0.0, 35.137]], "sites_fractional": [["In", 0.9637, 0.9869, 0.4148], ["In", 0.2507, 0.2467, 0.4235], ["In", 0.0129, 0.5268, 0.4251], ["In", 0.2536, 0.7691, 0.43], ["In", 0.5081, 0.0061, 0.4133], ["In", 0.7282, 0.251, 0.4243], ["In", 0.4954, 0.5036, 0.4143], ["In", 0.7283, 0.7382, 0.4222], ["P", 0.1189, 0.3729, 0.3821], ["P", 0.3712, 0.1282, 0.3769], ["P", 0.1174, 0.8696, 0.3824], ["P", 0.369, 0.642, 0.3795], ["P", 0.6183, 0.3697, 0.3763], ["P", 0.8601, 0.136, 0.3781], ["P", 0.6272, 0.869, 0.3764], ["P", 0.8749, 0.6322, 0.3787], ["In", 0.9994, 0.2517, 0.3376], ["In", 0.245, 0.996, 0.3379], ["In", 0.9994, 0.7485, 0.3359], ["In", 0.2485, 0.4984, 0.3397], ["In", 0.4966, 0.2472, 0.3345], ["In", 0.7502, 0.0007, 0.3357], ["In", 0.4981, 0.7485, 0.3352], ["In", 0.7523, 0.5004, 0.3378], ["P", 0.125, 0.125, 0.2941], ["P", 0.375, 0.375, 0.2941], ["P", 0.125, 0.625, 0.2941], ["P", 0.375, 0.875, 0.2941], ["P", 0.625, 0.125, 0.2941], ["P", 0.875, 0.375, 0.2941], ["P", 0.625, 0.625, 0.2941], ["P", 0.875, 0.875, 0.2941], ["In", 0.0, 0.0, 0.2521], ["In", 0.25, 0.25, 0.2521], ["In", 0.0, 0.5, 0.2521], ["In", 0.25, 0.75, 0.2521], ["In", 0.5, 0.0, 0.2521], ["In", 0.75, 0.25, 0.2521], ["In", 0.5, 0.5, 0.2521], ["In", 0.75, 0.75, 0.2521], ["P", 0.125, 0.375, 0.2101], ["P", 0.375, 0.125, 0.2101], ["P", 0.125, 0.875, 0.2101], ["P", 0.375, 0.625, 0.2101], ["P", 0.625, 0.375, 0.2101], ["P", 0.875, 0.125, 0.2101], ["P", 0.625, 0.875, 0.2101], ["P", 0.875, 0.625, 0.2101], ["In", 0.0, 0.25, 0.1681], ["In", 0.25, 0.0, 0.1681], ["In", 0.0, 0.75, 0.1681], ["In", 0.25, 0.5, 0.1681], ["In", 0.5, 0.25, 0.1681], ["In", 0.75, 0.0, 0.1681], ["In", 0.5, 0.75, 0.1681], ["In", 0.75, 0.5, 0.1681], ["P", 0.125, 0.125, 0.126], ["P", 0.375, 0.375, 0.126], ["P", 0.125, 0.625, 0.126], ["P", 0.375, 0.875, 0.126], ["P", 0.625, 0.125, 0.126], ["P", 0.875, 0.375, 0.126], ["P", 0.625, 0.625, 0.126], ["P", 0.875, 0.875, 0.126], ["In", 0.9965, 0.0054, 0.0835], ["In", 0.2494, 0.2528, 0.0828], ["In", 0.9968, 0.5026, 0.0827], ["In", 0.2506, 0.7454, 0.0855], ["In", 0.5016, 0.0029, 0.0844], ["In", 0.7543, 0.2498, 0.0817], ["In", 0.5078, 0.487, 0.0839], ["In", 0.7587, 0.742, 0.0854], ["P", 0.1222, 0.3791, 0.04], ["P", 0.3846, 0.1348, 0.0393], ["P", 0.1184, 0.8665, 0.0447], ["P", 0.379, 0.6168, 0.0447], ["P", 0.6329, 0.3755, 0.0367], ["P", 0.8892, 0.1389, 0.0377], ["P", 0.6442, 0.8826, 0.0479], ["P", 0.8635, 0.6148, 0.0382], ["In", 0.9944, 0.2821, 0.9892], ["In", 0.2746, 0.971, 0.0134], ["In", 0.9739, 0.7634, 0.0031], ["In", 0.2532, 0.5045, 0.0021], ["In", 0.5456, 0.2217, 0.9955], ["In", 0.7684, 0.9976, 0.0023], ["In", 0.5266, 0.742, 0.0146], ["In", 0.7439, 0.4977, 0.9848], ["O", 0.4519, 0.7513, 0.5162], ["O", 0.089, 0.8256, 0.6655], ["O", 0.1162, 0.2666, 0.5856], ["O", 0.5847, 0.6736, 0.8632], ["O", 0.5365, 0.6603, 0.6494], ["O", 0.0715, 0.0889, 0.4478], ["O", 0.9866, 0.7122, 0.9453], ["Hf", 0.4417, 0.0478, 0.5859], ["O", 0.3885, 0.1561, 0.8291], ["O", 0.1171, 0.1951, 0.9579], ["O", 0.8453, 0.909, 0.6173], ["Hf", 0.6603, 0.9139, 0.6106], ["O", 0.2106, 0.8026, 0.7442], ["O", 0.3221, 0.7803, 0.6502], ["O", 0.393, 0.8891, 0.439], ["O", 0.2589, 0.9824, 0.9547], ["O", 0.3179, 0.3249, 0.6103], ["O", 0.6042, 0.5401, 0.7261], ["Hf", 0.2213, 0.8623, 0.694], ["O", 0.2431, 0.8428, 0.4916], ["O", 0.2836, 0.8499, 0.8858], ["Hf", 0.8233, 0.2871, 0.5128], ["O", 0.3713, 0.5517, 0.4824], ["O", 0.5602, 0.3477, 0.8729], ["O", 0.8935, 0.0761, 0.5679], ["O", 0.0024, 0.9137, 0.5073], ["O", 0.617, 0.6414, 0.9777], ["Hf", 0.3568, 0.835, 0.9399], ["O", 0.3158, 0.2776, 0.9051], ["O", 0.1746, 0.4107, 0.4816], ["Si", 0.1647, 0.9177, 0.8746], ["O", 0.8125, 0.3604, 0.7783], ["O", 0.7229, 0.7144, 0.4835], ["O", 0.536, 0.8553, 0.9299], ["O", 0.4976, 0.351, 0.6432], ["O", 0.2848, 0.1039, 0.6022], ["O", 0.5564, 0.9338, 0.561], ["O", 0.3967, 0.8499, 0.9951], ["O", 0.3807, 0.0455, 0.5287], ["Hf", 0.3607, 0.2984, 0.6713], ["Hf", 0.8241, 0.2555, 0.7363], ["Si", 0.5973, 0.6671, 0.743], ["Si", 0.143, 0.6005, 0.5642], ["O", 0.3921, 0.9283, 0.7033], ["O", 0.8555, 0.1351, 0.4784], ["O", 0.6949, 0.0802, 0.6036], ["O", 0.8689, 0.3844, 0.9712], ["Hf", 0.458, 0.2032, 0.8768], ["O", 0.9643, 0.2446, 0.7042], ["Hf", 0.6968, 0.3688, 0.8185], ["Si", 0.6655, 0.654, 0.8264], ["Hf", 0.2627, 0.8289, 0.7968], ["O", 0.1714, 0.0521, 0.883], ["O", 0.881, 0.4221, 0.4437], ["Hf", 0.0129, 0.0902, 0.4976], ["Hf", 0.4087, 0.8992, 0.495], ["O", 0.2184, 0.04, 0.7016], ["O", 0.6188, 0.0689, 0.978], ["O", 0.564, 0.3625, 0.787], ["O", 0.7556, 0.9764, 0.9213], ["O", 0.9937, 0.0703, 0.6377], ["O", 0.5813, 0.2678, 0.9389], ["O", 0.0047, 0.2634, 0.5148], ["O", 0.4913, 0.21, 0.583], ["O", 0.381, 0.9432, 0.8018], ["O", 0.9177, 0.6377, 0.4675], ["O", 0.1436, 0.8887, 0.8304], ["Hf", 0.2344, 0.1278, 0.9276], ["O", 0.6383, 0.0986, 0.4419], ["O", 0.4052, 0.671, 0.5872], ["O", 0.4122, 0.146, 0.6815], ["O", 0.7659, 0.8914, 0.5248], ["O", 0.1022, 0.7087, 0.5388], ["Si", 0.7624, 0.8124, 0.698], ["Hf", 0.5596, 0.3854, 0.7326], ["O", 0.3021, 0.1424, 0.4678], ["Si", 0.8887, 0.9867, 0.7478], ["O", 0.8558, 0.7463, 0.6738], ["O", 0.0071, 0.0148, 0.7257], ["O", 0.7955, 0.2733, 0.5692], ["O", 0.6487, 0.5682, 0.4363], ["O", 0.5647, 0.0771, 0.7949], ["O", 0.5865, 0.0842, 0.87], ["O", 0.2326, 0.4476, 0.9488], ["O", 0.6582, 0.4931, 0.9258], ["O", 0.7615, 0.7508, 0.8198], ["O", 0.7224, 0.2037, 0.8306], ["O", 0.7295, 0.9705, 0.8276], ["Si", 0.1076, 0.7362, 0.9252], ["O", 0.0367, 0.9041, 0.5879], ["Si", 0.2184, 0.2216, 0.6105], ["Hf", 0.8725, 0.5501, 0.5735], ["Hf", 0.3033, 0.6494, 0.8737], ["O", 0.1896, 0.6589, 0.6039], ["O", 0.2784, 0.853, 0.5777], ["Hf", 0.5953, 0.0114, 0.9247], ["O", 0.4822, 0.451, 0.5759], ["O", 0.4983, 0.9453, 0.6303], ["O", 0.4119, 0.6818, 0.9176], ["O", 0.3974, 0.3731, 0.7175], ["O", 0.8966, 0.8715, 0.8617], ["O", 0.5788, 0.9133, 0.4846], ["Hf", 0.0594, 0.1245, 0.6857], ["Si", 0.7648, 0.1403, 0.5705], ["O", 0.6778, 0.2848, 0.7126], ["O", 0.0744, 0.8627, 0.906], ["O", 0.8977, 0.9042, 0.7849], ["O", 0.1663, 0.0598, 0.5252], ["Si", 0.8244, 0.8721, 0.8231], ["O", 0.3122, 0.6912, 0.8203], ["Si", 0.3207, 0.4148, 0.9159], ["O", 0.1445, 0.6554, 0.8905], ["O", 0.1844, 0.5953, 0.4423], ["Hf", 0.4915, 0.8034, 0.6727], ["O", 0.3783, 0.107, 0.7533], ["O", 0.8086, 0.9279, 0.716], ["Si", 0.9444, 0.9979, 0.6021], ["O", 0.5852, 0.66, 0.7886], ["O", 0.8361, 0.9006, 0.4512], ["Si", 0.4576, 0.3344, 0.5989], ["O", 0.5889, 0.6075, 0.5403], ["O", 0.2746, 0.257, 0.5319], ["Si", 0.3566, 0.0583, 0.7109], ["Hf", 0.6263, 0.7815, 0.5291], ["Hf", 0.8852, 0.7799, 0.5], ["O", 0.2105, 0.7454, 0.9555], ["O", 0.048, 0.4974, 0.5613], ["Si", 0.6595, 0.0847, 0.8288], ["Hf", 0.1351, 0.3571, 0.5361], ["Hf", 0.5915, 0.5975, 0.6012], ["O", 0.2496, 0.5256, 0.5476], ["O", 0.3095, 0.4837, 0.8767], ["O", 0.7126, 0.7335, 0.7312], ["O", 0.7371, 0.5252, 0.6045], ["O", 0.7084, 0.1286, 0.5282], ["O", 0.7535, 0.736, 0.9172], ["Si", 0.2648, 0.4925, 0.4603], ["O", 0.9645, 0.6294, 0.6125], ["O", 0.66, 0.8542, 0.6685], ["Hf", 0.4183, 0.5859, 0.5357], ["O", 0.8278, 0.1053, 0.7589], ["O", 0.3387, 0.4097, 0.4313], ["O", 0.1926, 0.2298, 0.6576], ["Hf", 0.9629, 0.7779, 0.6332], ["O", 0.4241, 0.0903, 0.9185], ["Hf", 0.147, 0.8731, 0.5388], ["Hf", 0.8688, 0.8503, 0.9171], ["Hf", 0.7233, 0.0118, 0.4842], ["O", 0.7065, 0.3438, 0.4759], ["Si", 0.2809, 0.1341, 0.5127], ["Si", 0.4274, 0.07, 0.7952], ["Si", 0.571, 0.3906, 0.9177], ["Hf", 0.5993, 0.6775, 0.9197], ["O", 0.8841, 0.8918, 0.9764], ["O", 0.4941, 0.7381, 0.7243], ["O", 0.6568, 0.7564, 0.5879], ["O", 0.4479, 0.4379, 0.9327], ["O", 0.8336, 0.4577, 0.524], ["O", 0.851, 0.69, 0.5461], ["Hf", 0.7778, 0.5207, 0.4726], ["O", 0.721, 0.5297, 0.8313], ["Si", 0.3005, 0.743, 0.6052]]}, "definitions": "The barrier for holes is the channel's valence edge less the insulator's, and that for electrons is the insulator's conduction edge less the channel's. By our own rule, the glass's valence edge passes over one filled level for every 20 anions, which in oxides usually puts it 0.2 to 0.7 eV under the highest, and with nitrogen can put it further. Its conduction edge passes over up to as many empty levels that are spread over fewer than ten atoms.", "run_times": ["r²SCAN and HSE06 on the channel's crystal in our DFT code (8 atoms): 28 s on 16 vCPUs (AMD EPYC).", "melt, quench and vibrations of the glass with PET-MAD, 6 runs (105 atoms): 1,187 to 1,259 s each on 4 vCPUs (Intel Xeon).", "r²SCAN relaxation of the glass in our DFT code, 6 runs (105 atoms): 178 to 429 s each on 16 vCPUs (AMD EPYC, Intel Xeon).", "levels of the glass in our DFT code, once with HSE06 and twice with dielectric-dependent PBE0, 6 runs (105 atoms): 356 to 573 s each on 16 vCPUs (AMD EPYC, Intel Xeon).", "melt and quench of the insulator on the channel with PET-MAD, 10 runs (250 atoms): 572 to 1,605 s each on 16 vCPUs (AMD EPYC, Intel Xeon).", "r²SCAN relaxation of the stack in our DFT code, 10 runs (250 atoms): 247 to 760 s each on 16 vCPUs (AMD EPYC, Intel Xeon)."]}